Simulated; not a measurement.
{"formula": "Ba5Ta4O15", "space_group": "P-3m1", "property": "relaxed structure and ground state", "method": {"name": "RPBE", "program": "dft", "in_general": "The crystal is relaxed with density functional theory in a plane-wave PAW code, using RPBE, a GGA functional, with spin. DFT starts from a learned potential's guess (PET-MAD or PET-OMat) where that lies near the starting structure, and from the starting structure too where the guess goes far. A few collinear magnetic orders are tried wherever a moment survives, and the relaxation keeps the starting symmetry unless such an order lowers it. All this is at 0 K, for perfectly ordered crystals, without zero-point energy, spin–orbit coupling, a Hubbard U or long-range dispersion forces."}, "values": {"volume_Å3_per_atom": 15.18, "density_g_per_cm3": 7.52, "formation_energy_eV_per_atom": -2.844, "band_gap_eV": 3.23, "least_direct_gap_eV": 3.26, "magnetic_order": "none"}, "structure": {"cell": {"a": 5.895, "c": 12.11}, "sites": [["Ba", "1a", 0, 0, 0], ["Ba", "2d", "1/3", "2/3", 0.2105], ["Ba", "2d", "1/3", "2/3", 0.5675], ["Ta", "2c", 0, 0, 0.312], ["Ta", "2d", "1/3", "2/3", 0.897], ["O", "3e", 0.5, 0, 0], ["O", "6i", 0.162, 0.838, 0.3839], ["O", "6i", 0.1698, 0.8302, 0.8108]], "relaxed_in": "RPBE", "starting_structure": "a measured one from the Crystallography Open Database", "before_relaxation": {"space_group": "P-3m1", "cell": {"a": 5.789, "c": 11.82}, "sites": [["Ba", "1a", 0, 0, 0], ["Ba", "2d", "1/3", "2/3", 0.2128], ["Ba", "2d", "1/3", "2/3", 0.5696], ["Ta", "2c", 0, 0, 0.3141], ["Ta", "2d", "1/3", "2/3", 0.8971], ["O", "3e", 0.5, 0, 0], ["O", "6i", 0.1641, 0.8359, 0.3841], ["O", "6i", 0.1679, 0.8321, 0.8078]]}}, "measured": ["Measured at 298 K: a = 5.789 Å and c = 11.820 Å (Hojamberdiev et al., Dalton Transactions, 2016; COD 7039792). The relaxed volume is 6.2% larger. In the measured cell, the relaxed fractional coordinates put every atom within 0.04 Å of its measured place."], "notes_on_the_results": {"notes": ["Relaxed Ba₅Ta₄O₁₅: space group P-3m1, 24 atoms in the primitive cell, 15.18 Å³ per atom, 7.52 g/cm³", "Neighbours: Ba1 and Ba2 have 12 O at 2.73 to 3.07 Å [BaO₁₂ cuboctahedron]. Ba3 has 12 O (3 at 2.83, 6 at 3.01 and 3 at 3.39 Å) [BaO₁₂ anticuboctahedron]. Ta1 has 6 O (3 at 1.87 and 3 at 2.28 Å) [TaO₆ octahedron, uneven bonds, angles 82 to 100°]. Ta2 has 6 O (3 at 1.97 and 3 at 2.11 Å) [TaO₆ octahedron, angles 88 to 94°]. O1 has 2 Ta at 2.11 Å (180° apart) and 4 Ba (2 at 2.95 and 2 at 3.07 Å). O2 has 1 Ta at 1.87 Å and 4 Ba (1 at 2.73, 1 at 2.83 and 2 at 3.01 Å). O3 has 2 Ta at 1.97 and 2.28 Å (171° apart) and 4 Ba (1 at 2.87, 2 at 2.96 and 1 at 3.39 Å). The shortest Ba–Ta distance is 3.62 Å and Ba–Ba 3.78 Å.", "Formation energy: −2.844 eV per atom, from bcc Ba (space group Im-3m), bcc Ta (space group Im-3m) and O₂ molecules.", "Magnetism: no moments survive from a start with parallel spins.", "Band gap (RPBE): 3.23 eV, indirect, from A to Γ. At their nearest, the two edges' k-points lie 0.26 Å⁻¹ apart. The least direct gap is 3.26 eV, at Γ."]}, "run_times": {"this_calculation": ["RPBE single point, 2 runs (24 atoms): 10 s (144 k-points) and 32 s (36 k-points, spin-polarised) on 4 vCPUs.", "RPBE relaxation (24 atoms, 36 k-points, 8 steps): 11 s on 4 vCPUs (AMD EPYC).", "RPBE single point with band energies (24 atoms, 36 k-points, bands at 47 k-points): 6 s on 16 vCPUs (AMD EPYC).", "RPBE single point with band energies (24 atoms, 36 k-points, bands at 9 k-points): 7 s on 4 vCPUs (AMD EPYC).", "Together these used 5.6 vCPU-minutes."]}}